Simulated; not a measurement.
{"formula": "MgRh2In2", "space_group": "Imma", "property": "electric field gradients and quadrupole couplings", "method": {"name": "r²SCAN", "program": "dft", "known_error": "In our tests on 74 crystals, 83 quadrupole couplings of various elements lay typically 10% from the measured ones, and within 25% four times in five, though small ones can be far off."}, "notes": ["The gradients are for atoms at rest. Vzz is the tensor's principal value of largest size. A coupling is the size of eQVzz/h, for the isotope's tabulated quadrupole moment Q (Stone, IAEA, INDC(NDS)-0833, 2021). A site's number counts its element's sites in the structure's order.", "Spin–orbit coupling is left out, which can move the gradients at and beside In. In our tests it moved some heavy elements' by next to nothing, and Bi's in Bi₂Se₃ by over half."], "caution": "Some of these results are doubtful; see the notes after them.", "structure": {"cell": {"a": 4.529, "b": 6.072, "c": 13.656}, "sites": [["Mg", "4e", 0, 0.25, 0.1728], ["Rh", "8h", 0, 0.0022, 0.663], ["In", "4e", 0, 0.25, 0.4974], ["In", "4e", 0, 0.25, 0.835]], "relaxed_in": "r²SCAN", "starting_structure": "a calculated one from the Alexandria database"}, "values": {"sites": {"Mg": {"Vzz_1e21_V_per_m2": -1.41, "asymmetry": 0.9, "isotope": "25Mg", "quadrupole_coupling_size_MHz": 6.8, "highest_NQR_line_MHz": 1.83}, "Rh": {"Vzz_1e21_V_per_m2": -5.79, "asymmetry": 0.07}, "In1": {"Vzz_1e21_V_per_m2": 27.3, "asymmetry": 0.83, "Vzz_axis": "along a", "isotope": "115In", "quadrupole_coupling_size_MHz": 510, "highest_NQR_line_MHz": 80.1}, "In2": {"Vzz_1e21_V_per_m2": 12.7, "asymmetry": 0.53, "Vzz_axis": "along c", "isotope": "115In", "quadrupole_coupling_size_MHz": 237, "highest_NQR_line_MHz": 38.6}}}, "ground_state": {"method": "r²SCAN", "program": "dft", "energy_above_hull_meV_per_atom": 11, "magnetic_order": "none"}, "notes_on_the_results": {"notes": ["By Löwdin's projections, In1's p orbital along the axis of Vzz holds 0.53 electrons, and the two across it 0.79 each on average; In2's p orbital along the axis of Vzz holds 0.62 electrons, and the two across it 0.80 each on average. These counts move charge from anions to cations, so they compare only between sites with like neighbours, and to about 0.03 electron. In our tests such counts followed large changes of a gradient, but not always those of about 10%.", "At Mg and Rh, a coarser mesh of k-points may change the gradient by up to a quarter, or by 0.04 × 10²¹ V/m² where it is small.", "Where the asymmetry is near 1, Vzz's sign and axis say little."]}, "run_times": {"this_property": ["r²SCAN single point with electric field gradients, 2 runs (10 atoms): 16 s (1,125 k-points) and 25 s (2,592 k-points) on 16 vCPUs (AMD EPYC).", "r²SCAN single point (10 atoms, 480 k-points): 36 s on 4 vCPUs (AMD EPYC).", "Together these used 13 vCPU-minutes."]}}